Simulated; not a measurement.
{"formula": "Ni3Sn", "space_group": "Pmmn", "property": "Bader charges", "method": {"name": "r²SCAN, with Bader's analysis of the density", "program": "our DFT code", "known_error": "In our tests on over 100 crystals, our DFT code's and VASP's mean charges of an element differed by 0.01 e in the median, and by about 0.3 e at most, in perchlorates, where our DFT code's match a calculation with all the electrons."}, "notes": ["A Bader charge is not an oxidation state: in a salt it's usually smaller, and in an alloy it also counts how the atoms share the space.", "Our own script averages the atoms' charges, and gives any maximum of the density on a bond between two like atoms of a non-metal or metalloid to those atoms.", "Electrons between the atoms, as in an electride, count as an atom's unless the density has a maximum there.", "The values leave out spin–orbit coupling.", "The remaining notes are on the crystal's structure and ground state.", "A real form can lie above another if it is made at high pressure or temperature. DFT can also misrank two forms, as r²SCAN puts rutile above anatase, and hcp Co above bcc."], "caution": "The crystal's structure or ground state is in some doubt; see the notes after the results.", "values": {"mean_charges_e": {"Ni": -0.18, "Sn": 0.53}, "mean_basin_volumes_Å3": {"Ni": 11.7, "Sn": 15.1}}, "structure": {"origin_choice": 2, "cell": {"a": 4.226, "b": 5.278, "c": 4.495}, "sites": [["Ni", "2a", 0.25, 0.25, 0.1957], ["Ni", "4e", 0.25, 0.5022, 0.6688], ["Sn", "2b", 0.25, 0.75, 0.1705]], "relaxed_in": "r²SCAN", "starting_structure": "a calculated one from the Materials Project"}, "ground_state": {"method": "r²SCAN", "program": "our DFT code", "energy_above_hull_meV_per_atom": 14, "magnetic_order": "none"}, "notes_on_the_results": {"notes": ["The remaining notes are on the crystal's structure and ground state.", "Another structure of this formula, a measured one (COD 9014799) in space group Pm-3m, lies 9 meV per atom below the crystal."]}, "run_times": {"this_property": ["Our DFT code, r²SCAN single point with Bader charges (8 atoms, 882 k-points): 20 s on 4 vCPUs (AMD EPYC)."]}}